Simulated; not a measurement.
{"formula": "Y3CoSn2", "space_group": "Pnma", "property": "electric field gradients and quadrupole couplings", "method": {"name": "r²SCAN", "program": "dft", "known_error": "In our tests on 74 crystals, none a known magnet or with a U, 83 quadrupole couplings lay typically 10% from the measured ones, but small ones can be far off, and in four salts with nearly degenerate d orbitals Fe's Mössbauer splittings were mostly 1.6 to 3 times too large."}, "notes": ["The gradients are for atoms at rest. Vzz is the tensor's principal value of largest size. A coupling is the size of eQVzz/h, for the isotope's tabulated quadrupole moment Q (Stone, IAEA, INDC(NDS)-0833, 2021). A site's number counts its element's sites in the structure's order.", "Spin–orbit coupling is left out, which can move the gradients at and beside Sn. In our tests it moved some heavy elements' by next to nothing, and Bi's in Bi₂Se₃ by over half.", "The gradients are those of the magnetic state, whose order, uneven filling of the orbitals or slight distortion can give a site a gradient or an asymmetry that the structure's symmetry forbids. Where it makes a site's atoms differ, the largest is given. An NQR line leaves out the hyperfine field of that order, which would split it.", "The remaining notes are on the crystal's structure and ground state.", "r²SCAN puts the magnetic metals Cr, Fe and Co too low in energy beside many of their compounds, so one that has been made can seem unstable, most of all where that element is among its competing phases.", "r²SCAN can give a metal moments that are too large, or that the real one lacks, and can choose the wrong order."], "structure": {"cell": {"a": 12.101, "b": 4.422, "c": 11.447}, "sites": [["Y", "4c", 0.0516, 0.25, 0.1339], ["Y", "4c", 0.2334, 0.25, 0.7974], ["Y", "4c", 0.373, 0.25, 0.0588], ["Co", "4c", 0.1271, 0.25, 0.3774], ["Sn", "4c", 0.3123, 0.25, 0.4996], ["Sn", "4c", 0.4923, 0.25, 0.8187]], "relaxed_in": "r²SCAN", "starting_structure": "a calculated one from the Alexandria database"}, "values": {"sites": {"Y1": {"Vzz_1e21_V_per_m2": -2.5, "asymmetry": 0.18}, "Y2": {"Vzz_1e21_V_per_m2": -4.68, "asymmetry": 0.53}, "Y3": {"Vzz_1e21_V_per_m2": 4.2, "asymmetry": 0.26}, "Co": {"Vzz_1e21_V_per_m2": 8.32, "asymmetry": 0.09, "Vzz_axis": "at 83° to its shortest bond (to Sn)", "isotope": "59Co", "quadrupole_coupling_size_MHz": 84.5, "highest_NQR_line_MHz": 18.1}, "Sn1": {"Vzz_1e21_V_per_m2": 5.27, "asymmetry": 0.21}, "Sn2": {"Vzz_1e21_V_per_m2": 2.17, "asymmetry": 0.75}}}, "ground_state": {"method": "r²SCAN", "program": "dft", "energy_above_hull_meV_per_atom": 71, "magnetic_order": "ferrimagnetic"}, "notes_on_the_results": {"notes": ["Among the atoms of Co, Vzz lies along 2 different directions.", "By Löwdin's projections, Co's d orbitals hold 7.85 electrons, and dxy + dx²−y² − (dxz + dyz)/2 − dz² is +0.04, with z along the axis of Vzz. These counts move charge from anions to cations, so they compare only between sites with like neighbours, and to about 0.03 electron. A positive imbalance makes Vzz more positive, but uneven p orbitals, which aren't counted, often outweigh it.", "At Y1, Y2, Y3, Sn1 and Sn2, a coarser mesh of k-points may change the gradient by up to a quarter, or by 0.04 × 10²¹ V/m² where it is small."]}, "run_times": {"this_property": ["r²SCAN single point with electric field gradients, 2 runs (24 atoms, spin-polarised): 79 s (144 k-points) and 2.8 min (320 k-points) on 16 vCPUs (AMD EPYC).", "r²SCAN single point (24 atoms, 160 k-points, spin-polarised): 1.9 min on 16 vCPUs (AMD EPYC).", "Together these used 96 vCPU-minutes."]}}